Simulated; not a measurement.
{"subject": "Diffusion of one F adatom on Mo(100)", "series": ["Adatoms on Mo(100), in which the adatom changes", "F adatoms on metals' bcc (100) faces, in which the substrate's metal changes"], "substrate": "The cell has Mo₉₆ and one adatom, in 12.52 × 12.52 Å at 90°, and is 23.3 Å high. It was cut from the bcc crystal (a = 3.130 Å in PBEsol), and its lowest 32 atoms are held. The clean slab was relaxed in each semilocal method, also from one random shake, which found nothing lower by over 0.02 eV. No other reconstruction was tried, whatever the real face does.", "method": {"PBEsol": "Plane-wave PAW in the DFT code, with a cutoff of 510 eV (the middle of a smooth one), 3 × 3 k-points centred on Γ, Gaussian smearing of 0.15 eV extrapolated to zero, and a dipole correction. Sites and saddles were run without spin, unless a test of each found a lower magnetic state. Each site and saddle is converged to 0.03 eV/Å on DFT's own forces, and each saddle's DFT curvature along its path is negative or nearly zero, unless a doubt says otherwise. Forces had an SCF tolerance of 1e-6 eV an atom, which is looser than the default. Each energy had the default, and the program's search for lower electronic states. In a magnetic slab that search keeps the order of the slab's moments.", "r²SCAN+rVV10": "Converged in the same way at its own lattice constant (+0.4%), with a cutoff of 570 eV. PBEsol's points didn't give its barriers, so it had a search of its own, from those paths.", "RPBE": "Converged in the same way at its own lattice constant (+1.4%), with a cutoff of 510 eV. PBEsol's points didn't give its barriers, so it had a search of its own, from those paths.", "search": "The learned potential PET-MAD-S v1.6.0, corrected to this case's 95 PBEsol points, proposed the structures. From 9 unlike places it found 5 sites and traced 14 paths between sites. Exchange with the surface's atoms isn't covered. Every energy here is DFT's, but which sites a saddle joins, and the stability of each point in other directions, rest on that corrected potential.", "left_out": "The energies have no zero-point or thermal part, and no spin–orbit coupling. The cell is neutral, and the surface has no defects but those named."}, "known_errors": ["Against 87 measured barriers on flat faces, mostly of metals, r²SCAN+rVV10's median error is 26% (0.08 eV), more often too high than too low, which misses our mark of 20%. Between cases that share an adatom or a substrate and differ by over 0.1 eV, it has the right order in 169 of 186 pairs, with a mean error of 47% of the mean difference. The measurements have errors too, and those of different laboratories sometimes differ severalfold. On the 67 that all three have, the median errors are 25% in r²SCAN+rVV10, 26% in PBEsol and 19% in RPBE.", "Against 26 measured adsorption energies of metal atoms, nearly all on metals, r²SCAN+rVV10's median error is 26% (0.53 eV; always guessing the measured median gives 15%), and it binds too strongly in 21. That misses our mark of 10%.", "A harder search from other starts, begun on another potential, was made for 24 random cases of this sort. It changed none of 31 barriers by over 0.03 eV, and 2 more had a value in only one of the searches. Rearranged structures are only met by chance, and it met one over 0.1 eV below the usual search's lowest in 1 of those cases. In one its lowest site was 1.6 eV (20%) higher.", "In 15 random cases on flat metals, two more layers with a finer k-mesh and more vacuum changed barriers by a mean of 0.01 eV (2% of their mean size) and at most 0.03 eV, and adsorption energies by a mean of 0.04 eV (1% or less of their mean size) and at most 0.14 eV. In 1 case the larger cell gave no barrier. In one more the two cells' lowest sites were unlike structures, 2.8 eV apart.", "In 11 random cases on flat metals, a wider cell changed barriers by a mean of 0.01 eV (3% of their mean size) and at most 0.07 eV, and adsorption energies by a mean of 0.04 eV (1% of their mean size) and at most 0.11 eV. In one more the two cells' lowest sites were unlike structures, 1.1 eV apart."], "meanings": "An adsorption energy is from the clean slab and the free atom, and is negative where the atom binds. A barrier for hopping is the highest saddle on the lowest route that was found from the adatom's lowest site to a copy of it, less that site's energy. A structure counts as rearranged, and not as a site, if an atom of the slab has left its place, or if the adatom lies over 2 Å below where it would touch the slab from above (by covalent radii).", "doubts": ["Some of these results are doubtful; see the notes after them."], "energies_eV": {"barrier for hopping, in the easiest direction": {"PBEsol": 0.209, "r²SCAN+rVV10": 0.173}, "adsorption energy": {"PBEsol": -5.781, "r²SCAN+rVV10": -5.53, "RPBE": -5.142}}, "agreement_between_methods": ["The barrier for hopping spans 0.156 eV among these 3 methods, or 108% of their mean size.", "The adsorption energy spans 0.639 eV among these 3 methods, or 12% of their mean size.", "The separate search in r²SCAN+rVV10 found the directions unlike, with a barrier of 0.247 eV in any but the easiest.", "The separate search in RPBE found the directions unlike, with a barrier of 0.100 eV in any but the easiest.", "They agree on the sign of each energy that more than one of them gives."], "rates_per_second": {"about": "At 25, 100, 250 and 400 °C, for crossing one copy of that saddle from the site that its barrier counts from, by transition-state theory with no tunnelling or recrossing. Every method takes PBEsol's prefactors, which treat the adatom alone, on a held slab, as a quantum harmonic oscillator. The prefactors haven't been checked against measurements, and an error of 0.1 eV in a barrier changes a rate 49-fold at 25 °C and 5.6-fold at 400 °C.", "hopping, in the easiest direction": {"prefactor": "6.5e12, 6.6e12, 6.8e12, 6.8e12 (from vibrations of 4.6, 6.4 and 11.5 THz at the site, and 3.1 and 15.5 THz across the saddle)", "note": "The barrier is under 3 kT from 25 °C in RPBE, and from 400 °C in r²SCAN+rVV10. The motion is then no longer by separate hops, and the rate is only a scale.", "PBEsol": "1.9e9, 1.0e10, 6.5e10, 1.9e11", "r²SCAN+rVV10": "7.8e9, 3.1e10, 1.5e11, 3.4e11", "RPBE": "8.3e11, 1.3e12, 2.1e12, 2.7e12", "fastest_over_slowest": "4.3e2, 1.3e2, 32, 15"}}, "routes_in_PBEsol": {"barrier for hopping, in the easiest direction": "Routes of this height span the whole plane. On the corrected potential one of them has 2 moves, of 2.2 and 2.2 Å, and advances by (-3.1, 3.1) Å."}, "sites_and_saddles_in_PBEsol": {"lowest site": {"place": "a bridge", "nearest_neighbours_A": "2 Mo at 2.11", "height_over_the_clean_slab's_outermost_atom_A": 1.54, "most_displaced_atom_of_the_slab": "Mo, by 0.29 Å", "adatom's_Bader_charge_e": -0.71, "adatom's_Hirshfeld_moment_muB": 0.0, "change_in_the_work_function_eV": 0.02, "atoms_around_the_adatom_A": "F 0.00 0.00 0.00; Mo 1.49 0.01 -1.50; Mo -1.49 -0.01 -1.50; Mo 0.00 1.59 -2.95; Mo 0.00 -1.59 -2.95; Mo 1.62 3.12 -1.57; Mo -1.62 -3.12 -1.57; Mo 1.71 -3.27 -1.55; Mo -1.72 3.26 -1.55"}, "saddle of the hop": {"energy_over_the_lowest_site_eV": 0.209, "place": "0.7 Å from a bridge", "nearest_neighbours_A": "1 Mo at 1.91", "height_over_the_clean_slab's_outermost_atom_A": 1.85, "most_displaced_atom_of_the_slab": "Mo, by 0.31 Å", "adatom's_Bader_charge_e": -0.67, "adatom's_Hirshfeld_moment_muB": 0.0, "change_in_the_work_function_eV": 0.07, "adatom's_rough_share_of_the_motion_along_the_path": 0.92, "atoms_around_the_adatom_A": "F 0.00 0.00 0.00; Mo 0.77 0.02 -1.75; Mo -2.32 -0.07 -1.87; Mo -0.73 1.54 -3.24; Mo -0.74 -1.60 -3.24; Mo 0.88 3.09 -1.88; Mo 0.94 -3.31 -1.86; Mo 3.76 -0.11 -1.86"}, "other site 1": {"energy_over_the_lowest_site_eV": 0.082, "place": "a bridge", "nearest_neighbours_A": "2 Mo at 2.12", "height_over_the_clean_slab's_outermost_atom_A": 1.69, "most_displaced_atom_of_the_slab": "Mo, by 0.10 Å", "adatom's_Bader_charge_e": -0.71, "adatom's_Hirshfeld_moment_muB": 0.0, "change_in_the_work_function_eV": 0.07, "atoms_around_the_adatom_A": "F 0.00 0.00 0.00; Mo 1.36 -0.11 -1.62; Mo -1.36 0.10 -1.62; Mo 0.00 1.57 -3.12; Mo 0.00 -1.58 -3.12; Mo -1.72 3.03 -1.71; Mo 1.73 -3.02 -1.70; Mo 1.72 3.29 -1.69; Mo -1.72 -3.29 -1.69"}, "other site 2": {"energy_over_the_lowest_site_eV": 0.142, "place": "the site atop an atom", "nearest_neighbours_A": "1 Mo at 1.89", "height_over_the_clean_slab's_outermost_atom_A": 1.98, "most_displaced_atom_of_the_slab": "Mo, by 0.18 Å", "adatom's_Bader_charge_e": -0.66, "adatom's_Hirshfeld_moment_muB": 0.0, "change_in_the_work_function_eV": 0.13, "atoms_around_the_adatom_A": "F 0.00 0.00 0.00; Mo 0.01 0.01 -1.89; Mo 3.08 -0.09 -2.02; Mo -0.09 3.08 -2.02; Mo -0.20 -3.39 -1.97; Mo -3.39 -0.20 -1.97; Mo 1.51 1.51 -3.37; Mo -1.60 1.52 -3.37; Mo 1.52 -1.60 -3.37; Mo -1.58 -1.58 -3.38"}, "other site 3": {"energy_over_the_lowest_site_eV": 0.142, "place": "0.3 Å from the site atop an atom", "nearest_neighbours_A": "1 Mo at 1.89", "height_over_the_clean_slab's_outermost_atom_A": 1.98, "most_displaced_atom_of_the_slab": "Mo, by 0.48 Å", "adatom's_Bader_charge_e": -0.66, "adatom's_Hirshfeld_moment_muB": 0.0, "change_in_the_work_function_eV": 0.13, "atoms_around_the_adatom_A": "F 0.00 0.00 0.00; Mo -0.01 -0.01 -1.89; Mo 0.09 -3.08 -2.02; Mo -3.08 0.10 -2.02; Mo 3.39 0.20 -1.97; Mo 0.20 3.40 -1.97; Mo -1.51 -1.51 -3.37; Mo 1.60 -1.52 -3.37; Mo -1.52 1.61 -3.37; Mo 1.58 1.59 -3.38"}}, "in_the_other_searches": {"r²SCAN+rVV10": {"lowest site": {"place": "a bridge", "nearest_neighbours_A": "2 Mo at 2.13", "size_of_the_adatom's_moment_muB": 0.0}, "saddle of the easiest hop": {"place": "0.7 Å from the site atop an atom", "nearest_neighbours_A": "1 Mo at 1.93", "size_of_the_adatom's_moment_muB": 0.0}}, "RPBE": {"lowest site": {"place": "0.2 Å from the site atop an atom", "nearest_neighbours_A": "1 Mo at 1.93", "size_of_the_adatom's_moment_muB": 0.0}, "saddle of the easiest hop": {"place": "0.2 Å from the site atop an atom", "nearest_neighbours_A": "1 Mo at 1.93", "size_of_the_adatom's_moment_muB": 0.0}}}, "clean_surface": {"work_function_eV": {"PBEsol": 4.1, "r²SCAN+rVV10": 4.1, "RPBE": 3.81}, "top_layer's_d_band_centre_from_the_Fermi_level_eV": {"PBEsol": {"Mo": -0.02}}, "largest_Hirshfeld_moment_of_an_atom_muB": {"PBEsol": 0.0, "r²SCAN+rVV10": 0.7, "RPBE": 0.0}}, "free_atom": {"moment_muB": {"PBEsol": 1.0, "r²SCAN+rVV10": 1.0, "RPBE": 1.0}}, "notes_on_the_results": {"doubts": ["The search in RPBE ended with a site or path that DFT hadn't converged and that might change a barrier.", "The separate search in RPBE gave a lower barrier for hopping in the easiest direction. Its saddle isn't quite PBEsol's, so the difference may be a missed path's, and not the functional's.", "At the other site 3 an atom far from the adatom has moved by 0.5 Å, so its energy probably depends on the cell's size.", "The clean slab is magnetic in r²SCAN+rVV10 (up to 0.70 μB on an atom), but not in PBEsol and RPBE. That magnetism may be an error of the functional, which its values then carry."]}, "run_times": ["r²SCAN+rVV10 relaxation of a bulk metal in the DFT code (1 atoms): 9 s on 8 vCPUs (AMD EPYC).", "r²SCAN+rVV10 relaxation of a clean slab (96 atoms): 3,451 s on 16 vCPUs (AMD EPYC).", "PBEsol relaxation of a bulk metal in the DFT code (1 atoms): 7 s on 8 vCPUs (AMD EPYC).", "PBEsol relaxation of a clean slab, 2 runs (96 atoms): 278 to 531 s each on 16 vCPUs (AMD EPYC).", "search for sites and paths on the learned potential PET-MAD-S v1.6.0 (97 atoms): 495 s on 8 vCPUs (AMD EPYC).", "PBEsol single points that steer the search in the DFT code, 7 runs (97 atoms): 62 to 299 s each on 16 vCPUs (AMD EPYC, Intel Xeon).", "search for sites and paths on the learned potential PET-MAD-S v1.6.0, corrected to the DFT points so far, 23 runs (97 atoms): 521 to 2,040 s each on 8 vCPUs (AMD EPYC, Intel Xeon).", "PBEsol points that settle a minimum, and its search for lower states, in the DFT code, 3 runs (97 atoms): 643 to 3,699 s each on 16 vCPUs (AMD EPYC, Intel Xeon).", "PBEsol points that settle a saddle, and its search for lower states, in the DFT code, 7 runs (97 atoms): 858 to 2,981 s each on 16 vCPUs (AMD EPYC, Intel Xeon).", "PBEsol points that settle a saddle, and its search for lower states, in the DFT code, 3 runs (97 atoms): 65 to 117 s each on one H100.", "PBEsol points that settle a minimum, and its search for lower states, in the DFT code (97 atoms): 59 s on one H100.", "PBEsol single point of a clean slab, with the search for lower states, in the DFT code (96 atoms): 1,489 s on 16 vCPUs (Intel Xeon).", "PBEsol states of a free atom in the DFT code (1 atoms): 11 s on 8 vCPUs (AMD EPYC).", "PBEsol single points for the adatom's vibrations in the DFT code, 2 runs (97 atoms): 24 to 25 s each on one H100.", "r²SCAN+rVV10 single point of a clean slab, with the search for lower states, in the DFT code (96 atoms): 66 s on one H100.", "r²SCAN+rVV10 states of a free atom in the DFT code (1 atoms): 36 s on 8 vCPUs (AMD EPYC).", "r²SCAN+rVV10 points that settle a minimum, and its search for lower states, in the DFT code, 4 runs (97 atoms): 102 to 149 s each on one H100.", "r²SCAN+rVV10 points that settle a saddle, and its search for lower states, in the DFT code, 6 runs (97 atoms): 105 to 354 s each on one H100.", "r²SCAN+rVV10 single points that steer the search in the DFT code, 4 runs (97 atoms): 23 to 124 s each on one H100.", "RPBE relaxation of a bulk metal in the DFT code (1 atoms): 7 s on 8 vCPUs (AMD EPYC).", "RPBE relaxation of a clean slab, 2 runs (96 atoms): 254 to 824 s each on 16 vCPUs (AMD EPYC).", "RPBE single point of a clean slab, with the search for lower states, in the DFT code (96 atoms): 3,138 s on 16 vCPUs (Intel Xeon).", "RPBE states of a free atom in the DFT code (1 atoms): 22 s on 8 vCPUs (AMD EPYC 9755).", "RPBE points that settle a minimum, and its search for lower states, in the DFT code, 8 runs (97 atoms): 58 to 120 s each on one H100.", "RPBE points that settle a saddle, and its search for lower states, in the DFT code, 15 runs (97 atoms): 45 to 214 s each on one H100.", "RPBE single points that steer the search in the DFT code, 7 runs (97 atoms): 10 to 21 s each on one H100.", "search for sites and paths on the learned potential PET-MAD-S v1.6.0, corrected to the DFT points so far, 7 runs (97 atoms): 1,223 to 2,342 s each on 16 vCPUs (AMD EPYC)."]}